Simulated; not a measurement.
{"step": "SiCl2I* → SiClI* + Cl*", "face": "TiSi(210)", "about": "Part of a network of reactions for the thermal atomic layer deposition of TiSi on itself. The slab was cut from the crystal at rev-vdW-DF2's lattice (a = 6.520, b = 3.632, c = 4.994 Å), and is 8.2 Å thick, with its lowest 56% of atoms held and Si outermost. In rev-vdW-DF2 it had the lowest surface energy of 38 endings of 9 low-index faces that aren't polar, each in its smallest cell, at chemical potentials midway between those of the film's equilibria with its two neighbouring solids. In rev-vdW-DF2's tests of this slab with Cl, CO and an adatom, a finer k-mesh than the energies' moved an energy of adsorption by up to 0.005 eV (0.3%), a wider cell (where the site was the same) by 0.006 eV (0.4%), and more held layers by 0.03 eV (1.6%), where the percentages are of those energies' mean size.", "method": "Plane-wave PAW DFT in our DFT code. rev-vdW-DF2 made the structures and vibrations, from starts that learned potentials proposed, and r²SCAN+rVV10, optB88-vdW and RPBE are single points on those structures. optB88-vdW is close kin to rev-vdW-DF2, so their agreement shows little, and RPBE has no dispersion, so it binds large fragments too weakly. A star marks what is adsorbed. Each fragment is alone in its cell on a clean face, where a film that grows is crowded and rough. Energies are electronic, with no zero-point energy unless they say so. The slab is Ti32Si32, with its lowest 36 atoms held, in a cell of 0.97 nm² by 25 Å, with a dipole correction. Its k-mesh is 2×2 shifted for structures and 3×3 shifted for energies, which are extrapolated from a Gaussian smearing of 0.2 eV. Each energy had a search for lower electronic states. rev-vdW-DF2's also tested for a magnet, and the other methods have spin only where it found one. Wavenumbers are with the slab held still, so by the reduced mass the stretch of a bond to one of its atoms is too low, by up to about half where that atom is much the lighter. Reactants and products are each at their lowest found, and apart, from runs that aren't among those timed here. Atoms count as bonded within 1.22 times the sum of their covalent radii plus 0.1 Å, and hollows of different stacking aren't told apart.", "search": "The learned potential PET-MAD began 18 scans and 40 guesses with the bonds half made, and refined the lowest, which it also tried at 24 other places. Another learned potential climbed from 32 copies of the lowest tops. DFT tried 3 of the lowest paths, and a lower one may exist. Moves between sites and conformers are taken to be faster than the step. One calculator jumped between all these structures, which is the likely cause of any warning on its trajectory's energy.", "known_errors": ["Against 15 barriers of small molecules on Ru, Rh, Ir and NiAl, derived from measurements (three are those of functionals that match molecular beams, one of them RPBE), the mean absolute error was 0.41 eV (46% of the mean size) in rev-vdW-DF2, 0.50 (55%) in r²SCAN+rVV10, 0.35 (39%) in optB88-vdW and 0.16 (18%) in RPBE. On average rev-vdW-DF2 put the 7 from the gas 0.56 eV (77%) too low, the 5 splittings on the surface 0.29 eV (31%) too low and the 3 recombinations 0.28 eV (22%) too high. In rev-vdW-DF2, 29 differences between them of over 0.2 eV (0.87 on average) were 58% off, and 86% had the right sign. So rev-vdW-DF2 missed our pass mark (0.2 eV and 25%, with differences under 50% off and 85% right in sign). RPBE met it. Trends between faces are barely tested. No measured case had a halogen, a precursor or a large ligand, or was on Mo or a silicide.", "A random 162 steps were searched again on PET-MAD alone, about three times as hard and from another seed. In rev-vdW-DF2 its top was over 0.1 eV lower (about 14% of a typical barrier) in 24, and that much higher in 11. Only 10 of the lower ones were converged saddles that lead to the products, and those were at most 0.5 eV lower.", "As a test of the program alone, VASP made r²SCAN+rVV10 single points on the same structures for 1099 steps of smaller fragments without spin. Its barriers differed from our DFT code's by a mean 0.004 eV (0.6% of their mean size), and by at most 0.03."], "outcome": "The top is a saddle that was converged on DFT's forces, with a negative curvature along its mode. DFT relaxations from its two sides gave the structures before and after it. Those could stop at 0.05 eV/Å, so either may be a shelf and no true minimum.", "top_above_the_reactants_eV": {"rev-vdW-DF2": 0.15, "r²SCAN+rVV10": 0.19, "optB88-vdW": 0.13, "RPBE": 0.13, "range": "0.06 eV, 40% of their mean size (0.06 eV without RPBE)"}, "reaction_energy_eV": {"rev-vdW-DF2": -0.18, "r²SCAN+rVV10": -0.1, "optB88-vdW": -0.18, "RPBE": -0.09, "range": "0.09 eV, 65% of their mean size (0.08 eV without RPBE)", "signs": "agree"}, "rates": {"about": "By transition-state theory, at kT/h over the highest in free energy of the top and the two sides, with no tunnelling, diffusion or count of equivalent paths. Where two fragments meet, a constant is per site, and is to be multiplied by both coverages. The adsorbate's atoms vibrate harmonically on a rigid slab, with imaginary modes and those under 50 cm⁻¹ raised to that, which understates the entropy of what is loosely bound.", "°C": [200, 300, 400], "forward": {"rev-vdW-DF2_zero_point_change_to_the_top_eV": -0.01, "rev-vdW-DF2_prefactor_over_the_top_at_300_°C_per_s": "5.6e+12", "log10_rate_constant_per_s": {"rev-vdW-DF2": [11.3, 11.6, 11.7], "r²SCAN+rVV10": [10.8, 11.2, 11.4], "optB88-vdW": [11.5, 11.7, 11.9], "RPBE": [11.4, 11.7, 11.9], "range": [0.7, 0.5, 0.5], "range_without_RPBE": [0.7, 0.5, 0.5]}}, "backward": {"rev-vdW-DF2_zero_point_change_to_the_top_eV": 0.0, "rev-vdW-DF2_prefactor_over_the_top_at_300_°C_per_s": "2.9e+12", "log10_rate_constant_per_s": {"rev-vdW-DF2": [9.0, 9.6, 10.0], "r²SCAN+rVV10": [9.4, 9.9, 10.3], "optB88-vdW": [9.1, 9.7, 10.1], "RPBE": [10.0, 10.4, 10.7], "range": [1.0, 0.8, 0.7], "range_without_RPBE": [0.4, 0.3, 0.3]}}}, "in_rev-vdW-DF2": {"apart": {"SiCl2I*": "Si to 1 Ti; Cl to 1 Ti; I to 1 Ti", "Cl*": "Cl to 1 Ti", "SiClI*": "Cl to 1 Ti; Si to 1 Si and 2 Ti; I to 1 Ti"}, "along_the_path": {"before": {"eV_against_the_top_on_the_structures_mesh": -0.15, "parting_Si2–Cl3_Å": 2.28, "bonded": "Si to 1 Ti; Cl to 1 Ti; I to 1 Ti"}, "top": {"eV_against_the_top_on_the_structures_mesh": 0.0, "parting_Si2–Cl3_Å": 2.98, "bonded": "Si to 1 Si and 1 Ti; Cl to 1 Ti; I to 1 Ti"}, "after": {"eV_against_the_top_on_the_structures_mesh": -0.22, "parting_Si2–Cl3_Å": 3.9, "bonded": "Cl to 1 Ti (×2); Si to 1 Si and 2 Ti; I to 1 Ti"}}, "at_the_top": {"bonds_to_the_slab_Å": {"Si2–Ti(s)": [2.43], "Si2–Si(s)": [2.83], "Cl3–Ti(s)": [2.31], "I4–Ti(s)": [2.94]}, "own_bonds_Å": {"Cl1–Si2": 2.09, "Si2–I4": 2.62}, "bader_charge_e": -0.84, "bader_charges_e": {"Cl1": -0.73, "Si2": 0.89, "Cl3": -0.61, "I4": -0.4}, "work_function_eV": {"clean": 4.59, "with_it": 5.04}, "d_band_centre_of_the_bonded_atoms_when_clean_eV": 1.03, "largest_move_of_a_slab_atom_Å": 0.32, "wavenumbers_cm-1": "70i 38 42 50 81 88 105 129 155 265 285 501", "structure_Å": "Cl1 0.00 0.00 3.22; Si2 -0.91 -0.89 1.57; Cl3 -3.60 0.24 2.18; I4 -1.64 -3.19 2.59; Ti(s) -0.82 -0.60 -0.84; Si(s) 0.76 -2.51 -0.05; Ti(s) -3.69 0.64 -0.10; Ti(s) -1.44 -3.76 -0.29"}}, "run_times": ["a search for a fragment's poses with the learned potential PET-MAD (68 atoms): 312 s on 16 vCPUs (Intel Xeon).", "a search for a step's saddles with the learned potential PET-MAD (68 atoms): 335 s on 16 vCPUs (AMD EPYC).", "rev-vdW-DF2 search for a saddle and its ends in our DFT code, with the learned potential PET-MAD choosing the steps (68 atoms): 336 s on 16 vCPUs (AMD EPYC).", "rev-vdW-DF2 relaxation of a slab in our DFT code (64 atoms): 52 s on 16 vCPUs (Intel Xeon).", "rev-vdW-DF2 single point on a slab in our DFT code, with a search for lower electronic states, 3 runs (64 to 68 atoms): 60 to 227 s each on 16 vCPUs (AMD EPYC, Intel Xeon).", "r²SCAN+rVV10 single point on a slab in our DFT code, with a search for lower electronic states, 2 runs (64 to 68 atoms): 192 to 346 s each on 16 vCPUs (Intel Xeon).", "optB88-vdW single point on a slab in our DFT code, with a search for lower electronic states, 2 runs (64 to 68 atoms): 72 to 95 s each on 16 vCPUs (Intel Xeon).", "RPBE single point on a slab in our DFT code, with a search for lower electronic states, 2 runs (64 to 68 atoms): 32 to 61 s each on 16 vCPUs (Intel Xeon).", "searches for saddles and their ends with a learned potential, and not DFT (68 atoms): 17 s on one shared H100.", "rev-vdW-DF2 force constants of an adsorbate by finite differences in our DFT code (68 atoms): 229 s on 16 vCPUs (AMD EPYC)."]}